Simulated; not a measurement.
{"formula": "WRhB", "space_group": "Cmcm", "property": "relaxed structure and formation energy", "method": {"name": "r²SCAN", "program": "our DFT code", "known_error": "On alloys and other crystals with few anions or none in our tests, it missed measured formation enthalpies by 0.05 eV per atom and volumes by 1.5% on average. Its competing phases and elements may have used any of our builds. Put on one zero, their energies agreed within 0.13 meV per atom in nine of ten, but about one magnetic run in fifty ended in another state."}, "notes": ["A learned potential took the relaxation's first steps, and DFT finished it. No distortion of lower symmetry was looked for, except any that an order of spins or orbitals brings, so the crystal may be unstable against one.", "The values with spin–orbit coupling rest on a further run, with no atom moved. All the others leave it out. In our tests on six compounds, our DFT code and VASP differed by 0.01 eV per atom on average in the coupling's effect on the formation energy.", "The hull is built from a list of measured and predicted phases of these elements, in the same method. Most of those were relaxed by a learned potential and then loosely by DFT, which in a few left the potential's cell as it was.", "In our tests the cohesive energies of 22 transition metals missed by 0.4 eV per atom on average, and a compound carries its elements' errors in proportion.", "The states at the Fermi level are averaged over about 0.1 eV.", "The formation energy is relative to bcc W, fcc Rh and α-rhombohedral B."], "values": {"formation_energy_eV_per_atom": -0.265, "energy_above_hull_meV_per_atom": 90, "cohesive_energy_eV_per_atom": 6.8, "band_gap_eV": 0.0, "states_at_fermi_level_per_eV_per_atom": 0.56, "unenhanced_sommerfeld_coefficient_mJ_per_K2_per_mol_of_atoms": 1.32, "density_g_per_cm3": 14.23, "volume_Å3_per_atom": 11.57, "magnetic_order": "none", "formation_energy_with_spin_orbit_eV_per_atom": -0.25, "band_gap_with_spin_orbit_eV": 0.0, "states_at_fermi_level_with_spin_orbit_per_eV_per_atom": 0.59, "dimensions_of_bonding": 3, "is_polar": false, "nearest_neighbours_Å": {"B–B": 1.74, "Rh–B": 2.19, "W–B": 2.4}, "neighbours": {"W": "6 B (4 at 2.40 and 2 at 2.41 Å), 5 Rh (4 at 2.70 and 1 at 2.92 Å) and 6 W (2 at 2.83, 2 at 2.94 and 2 at 3.48 Å)", "Rh": "1 B at 2.19 Å, 5 W (4 at 2.70 and 1 at 2.92 Å) and 6 Rh (4 at 2.71 and 2 at 2.94 Å)", "B": "2 B at 1.74 Å (115° apart), 1 Rh at 2.19 Å and 6 W (4 at 2.40 and 2 at 2.41 Å)"}, "lowest_mixture_of_other_formulas": [{"formula": "WB", "space_group": "I4_1/amd", "share_of_atoms": 0.5, "formation_energy_eV_per_atom": -0.379, "structure_is_from": "the Materials Project"}, {"formula": "WRh3", "space_group": "P6_3/mmc", "share_of_atoms": 0.333, "formation_energy_eV_per_atom": -0.28, "structure_is_from": "the Materials Project"}, {"formula": "RhB", "space_group": "P6_3/mmc", "share_of_atoms": 0.167, "formation_energy_eV_per_atom": -0.435, "structure_is_from": "the Materials Project"}], "energy_above_that_mixture_meV_per_atom": 90}, "structure": {"cell": {"a": 3.476, "b": 13.568, "c": 2.944}, "sites": [["W", "4c", 0, 0.0893, 0.25], ["Rh", "4c", 0, 0.3043, 0.25], ["B", "4c", 0, 0.4657, 0.25]], "relaxed_in": "r²SCAN", "before_relaxation": {"source": "a calculated one from the Alexandria database", "space_group": "Cmcm", "cell": {"a": 3.517, "b": 13.641, "c": 2.966}, "sites": [["W", "4c", 0, 0.0891, 0.25], ["Rh", "4c", 0, 0.3045, 0.25], ["B", "4c", 0, 0.466, 0.25]]}}, "notes_on_the_results": {"notes": ["Another structure of this formula, one built by analogy with a form of WCoB, in space group Pnma, lies 9 meV per atom below the crystal. That structure has a formation energy of −0.274 eV per atom and 11.6 Å³ per atom, and is listed with 12 atoms in its primitive cell. On its own mesh of k-points, that structure's gap is zero in r²SCAN.", "No lower state came from starting with parallel or opposed spins."]}, "run_times": {"relaxation_and_ground_state": ["The learned potential PET-MAD, first guess at the structure, which DFT may not use (6 atoms): 14 s on 4 vCPUs (AMD EPYC).", "Our DFT code, r²SCAN single point, 9 runs: from 6 s (6 atoms, 448 k-points, light settings) to 26 s (12 atoms, 224 k-points, spin-polarised, light settings) on 4 vCPUs (AMD EPYC), summing to 1.8 min.", "Our DFT code, r²SCAN single point, 3 runs (12 atoms, 240 k-points, spin-polarised, light settings): 9 to 12 s each on 16 vCPUs (AMD EPYC), summing to 30 s.", "Our DFT code, r²SCAN relaxation (6 atoms, 576 k-points, 6 steps): 17 s on 4 vCPUs (AMD EPYC).", "Our DFT code, r²SCAN relaxation (6 atoms, 1,296 k-points, 4 steps): 9 s on 16 vCPUs (AMD EPYC).", "Our DFT code, r²SCAN single point with band energies (6 atoms, 640 k-points, bands at 511 k-points): 8 s on 16 vCPUs (AMD EPYC).", "Our DFT code, r²SCAN single point with density of states (6 atoms, 324 k-points, 2,592-point k-mesh for the density of states): 14 s on 4 vCPUs (AMD EPYC).", "Our DFT code, r²SCAN+SOC single point with density of states (6 atoms, 324 k-points, 2,592-point k-mesh for the density of states): 15 s on 16 vCPUs (AMD EPYC).", "Together these used 27 vCPU-minutes."]}}